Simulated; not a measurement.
{"series": "Selective deposition: Ru(dmbd)(CO)₃ [tricarbonyl(2,3-dimethylbutadiene)ruthenium], after each inhibitor, on two surfaces. The first is bare Ru(0001), and the second is methylated amorphous SiO₂ (a model of SiOCH), with 2.8 Si–CH₃ and 1.4 OH per nm²", "what_changes": "the inhibitor", "about": "These values are gathered from the members' own records, and the series may have further members that aren't given here. A pair of members is compared in the methods that have both. The methods disagree on it if two put it in opposite orders, each by more than any stated margin, and it's otherwise too close to tell if one is within that margin. Signs are counted likewise. A percentage is null where the mean size is within the margin. Agreement between methods doesn't show that they're right.", "quantities": [{"quantity": "the inhibitor's binding energy on the first clean surface less that on the second, in eV, which is negative where the first binds it more strongly", "methods_and_checks": ["Plane-wave PAW DFT, on periodic slabs. Learned potentials quenched any glass and proposed the poses and paths, and r²SCAN+rVV10 refined the lowest, so it gives the structures, bond lengths and charges. The other functionals' energies are single points on those structures, with hybrids only where the slab has a gap. A lower pose or path may exist, and only a few sorts of first reaction were searched. This method's transition states missed our check against measurements: r²SCAN+rVV10 put 18 of 19, mostly of small molecules on silicon and metals, lower against the gas than experiments do, and was off by 0.38 eV on average (76% of their mean size, or 3.7 decades in a rate at 250 °C), and rev-vdW-DF2 by 0.30 eV (59%). A second check judged r²SCAN+rVV10's mean errors by pass marks that we fixed beforehand. Its measurements are mostly of small molecules, and its desorptions mostly of weakly bound ones, near 200 K. The 55 free-energy barriers to desorption from metals were 22% off, mostly too high, which passes, but is no better than guessing one value for all (rev-vdW-DF2 was 30% off, mostly too low, and misses). Without Au and Ag r²SCAN+rVV10's error is 32%, which would miss. The 31 on bare oxides and graphite were 18% off, which passes (rev-vdW-DF2 was 29% off, and misses). The 20 prefactors of desorption were 1.5 decades off, mostly too high, which only just passes, but is no better than guessing one value for all. The 16 free-energy barriers to a first reaction on metals were 26% off, mostly too low, which misses (rev-vdW-DF2 was 26% off, mostly too low, and misses). The 14 free-energy barriers to a layer's decomposition on metals were 51% off, mostly too high, which misses, and is no better than guessing one value for all (rev-vdW-DF2 was 50% off, and misses). The worst was four times too high, in a perfect layer that left its fragments no free site, and 3 more layers gave no value. The 10 chances that a precursor reacts at a collision were 4.2 decades off, too high in 8, which misses, and is no better than guessing one value for all (rev-vdW-DF2 was 4.0 decades off, too high in 8, and misses). About half of those references are our estimates from the dose that saturates a face, whereas the calculation is for its best site. The 12 chances that H₂ or CH₄ reacts at a collision with a metal were 1.6 decades off, too high in 12, which passes (rev-vdW-DF2 was 1.0 decades off, too high in 10, and passes). The 43 full layers' densities were 27% off, which misses. On metals the outcome was right for 42 of 43 molecules that react on heating, and 18 of 27 that leave whole, which misses. Another 5 of its slowest cases hadn't ended. No rate was checked for a precursor of Mo, Ru or Hf, on a native oxide, or for any precursor on a layer. These are calculated steps on ideal slabs, and no forecast of whether or where a film grows, even where the methods agree. A rule that we built on such steps called 22 of 50 published cases of selective deposition rightly (44%), where always saying “no selectivity” gets 25."], "members": [{"member": "AcOH [acetic acid]", "note": "Its binding on SiOCH has these doubts. The search for poses also met a reacted state (AcOH → C₂H₄O₂(CH₃)*, with what it took from the face in brackets) at about -1.0 eV in r²SCAN+rVV10, below the bound molecule and every product on the surface that is given. No path to it is given, so the molecule may be held more firmly than these values and rates suggest.", "r²SCAN+rVV10": -0.26, "rev-vdW-DF2": -0.13, "optB88-vdW": 0.0}, {"member": "BuPO₃H₂ [butylphosphonic acid]", "r²SCAN+rVV10": -0.49, "rev-vdW-DF2": -0.27, "optB88-vdW": -0.15}, {"member": "BuSH [butanethiol]", "r²SCAN+rVV10": -1.33, "rev-vdW-DF2": -1.02, "optB88-vdW": -0.75}, {"member": "EtOH [ethanol]", "r²SCAN+rVV10": -0.23, "rev-vdW-DF2": -0.09, "optB88-vdW": 0.01}, {"member": "Hacac [acetylacetone (enol)]", "r²SCAN+rVV10": -1.32, "rev-vdW-DF2": -0.88, "optB88-vdW": -0.51}, {"member": "Si(nPr)(OMe)₃ [trimethoxy(propyl)silane]", "r²SCAN+rVV10": -0.86, "rev-vdW-DF2": -0.5, "optB88-vdW": -0.31}, {"member": "SiMe₂(NMe₂)₂ [bis(dimethylamino)dimethylsilane]", "r²SCAN+rVV10": -1.16, "rev-vdW-DF2": -0.76, "optB88-vdW": -0.56}, {"member": "SiMe₃(NMe₂) [(dimethylamino)trimethylsilane]", "r²SCAN+rVV10": -0.61, "rev-vdW-DF2": -0.31, "optB88-vdW": -0.17}, {"member": "aniline", "r²SCAN+rVV10": -2.55, "rev-vdW-DF2": -2.12, "optB88-vdW": -1.62}, {"member": "butanal", "r²SCAN+rVV10": -0.83, "rev-vdW-DF2": -0.56, "optB88-vdW": -0.28}, {"member": "hexyne [3-hexyne]", "r²SCAN+rVV10": -2.81, "rev-vdW-DF2": -2.48, "optB88-vdW": -2.1}, {"member": "pyridine", "r²SCAN+rVV10": -1.95, "rev-vdW-DF2": -1.58, "optB88-vdW": -1.16}], "agreement": {"margin": 0.05, "all methods": {"on_each_member's_sign": {"agree": 10, "disagree": 0, "too_close_to_tell": 2}, "on_each_pair's_order": {"agree": 61, "disagree": 0, "too_close_to_tell": 5}}, "rev-vdW-DF2 against r²SCAN+rVV10": {"on_each_member's_sign": {"agree": 12, "disagree": 0}, "on_each_pair's_order": {"agree": 62, "disagree": 0, "too_close_to_tell": 4}, "mean_difference": 0.308, "mean_absolute_difference_as_percent_of_the_mean_size": 25.7, "mean_absolute_difference_in_changes_between_members_as_percent_of_their_mean_size": 12.4}, "optB88-vdW against r²SCAN+rVV10": {"on_each_member's_sign": {"agree": 10, "disagree": 0, "too_close_to_tell": 2}, "on_each_pair's_order": {"agree": 61, "disagree": 0, "too_close_to_tell": 5}, "mean_difference": 0.567, "mean_absolute_difference_as_percent_of_the_mean_size": 47.2, "mean_absolute_difference_in_changes_between_members_as_percent_of_their_mean_size": 26.7}}}]}